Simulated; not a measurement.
{"formula": "BaYGaS4", "space_group": "P2_1/m", "property": "band gap under pressure", "method": {"name": "r²SCAN+rVV10, from cells of slightly less and more volume with the shape and atoms relaxed, at 0 K", "program": "dft", "known_error": "In our tests of r²SCAN on nine mostly stiff crystals without moments, the gap's dE/d ln V was on average 1.0 eV from the measured one and its dE/dP 7 meV per GPa, though a soft crystal's error per GPa can be many times that."}, "notes": ["The remaining notes are on the crystal's structure and ground state.", "The gap in r²SCAN+rVV10 is typically 20 to 30% too narrow, by our tests."], "caution": "Some of these results are doubtful; see the notes after them.", "values": {"gap_slope_with_pressure_meV_per_GPa": -49.0, "gap_slope_with_log_volume_eV": 2.14, "least_direct_gap_slope_with_log_volume_eV": 0.56, "hydrostatic_bulk_modulus_GPa": 43.7}, "structure": {"cell": {"a": 6.471, "b": 6.64, "c": 8.386, "beta": 107.94}, "sites": [["Ba", "2e", 0.2484, 0.25, 0.4388], ["Y", "2e", 0.2754, 0.25, 0.946], ["Ga", "2e", 0.7292, 0.25, 0.8237], ["S", "2e", 0.924, 0.25, 0.644], ["S", "2e", 0.9484, 0.25, 0.0868], ["S", "4f", 0.4895, 0.508, 0.7811]], "relaxed_in": "r²SCAN+rVV10", "starting_structure": "a calculated one from the Alexandria database"}, "ground_state": {"method": "r²SCAN+rVV10", "program": "dft", "energy_above_hull_meV_per_atom": 58, "band_gap_eV": 2.1, "magnetic_order": "none"}, "notes_on_the_results": {"notes": ["With 2% less and more volume (steps of 0.02 in ln V), and the shape and atoms relaxed, the pressure changes by +0.92 and −0.83 GPa, which is a bulk modulus of 43.7 GPa. Each 1% of volume changes a by 0.33%, b by 0.43% and c by 0.20%, and the angles too.", "The r²SCAN+rVV10 gap changes by −47 meV when squeezed and by +39 meV when stretched, so dE/d ln V is 2.14 eV and dE/dP is −49.0 meV per GPa.", "The least direct gap changes by −14 meV when squeezed and by +8 meV when stretched, so its dE/d ln V is 0.56 eV and its dE/dP is −12.8 meV per GPa. The two sides differ, so that slope is rough.", "In this method a strain lowers the structure's energy, so it is mechanically unstable, and these results are for it with its symmetry kept.", "A slope of under 1 eV in the volume is within the method's error, so even its sign is unsure."]}, "run_times": {"this_property": ["r²SCAN+rVV10 relaxation in a fixed cell, 7 runs (14 atoms, 120 k-points): from 12 s (3 steps) to 25 s (4 steps) on 16 vCPUs (AMD EPYC), summing to 2.0 min.", "r²SCAN+rVV10 single point with band energies, 3 runs (14 atoms, bands at 50 k-points): from 8 s to 9 s (both of those: 30 k-points) on 16 vCPUs (AMD EPYC), summing to 25 s.", "Together these used 39 vCPU-minutes."]}}